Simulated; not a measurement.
{"formula": "MoP3O9", "space_group": "Cc", "property": "band gap", "method": {"name": "HSE06, without phonons or spin–orbit coupling", "program": "dft", "known_error": "In our one test on a magnet of a 4d or 5d metal HSE06's gap was about 2 eV wider than the measured one, and in 44 magnetic insulators of 3d metals it missed by 0.7 eV on average."}, "notes": ["Excitations within a partly filled d shell can absorb light far below this gap.", "An atomic sphere holds only a third to three quarters of a 4d or 5d ion's spin.", "Coordinates of k are in the reciprocal axes of the conventional cell.", "The remaining notes are on the crystal's structure and ground state.", "The gap in r²SCAN+U may be too narrow, but a U on Mo or W can also open a gap in a crystal that is really a metal.", "r²SCAN+U can choose the wrong magnetic order, or give one to a crystal that really has none."], "caution": "Some of these results are doubtful; see the notes after them.", "structure": {"cell": {"a": 13.539, "b": 19.635, "c": 9.664, "beta": 127.17}, "sites": [["Mo", "4a", 0, 0.0785, 0], ["Mo", "4a", 0.0027, 0.4108, 0.0023], ["Mo", "4a", 0.4809, 0.2563, 0.9654], ["P", "4a", 0.1342, 0.195, 0.3069], ["P", "4a", 0.1359, 0.1362, 0.8156], ["P", "4a", 0.1475, 0.4734, 0.8365], ["P", "4a", 0.2237, 0.3587, 0.7058], ["P", "4a", 0.253, 0.3096, 0.2576], ["P", "4a", 0.2663, 0.0241, 0.7766], ["P", "4a", 0.3445, 0.1376, 0.6524], ["P", "4a", 0.3482, 0.1979, 0.1508], ["P", "4a", 0.3573, 0.4687, 0.6729], ["O", "4a", 0.0244, 0.2134, 0.2991], ["O", "4a", 0.0384, 0.107, 0.8247], ["O", "4a", 0.0501, 0.465, 0.8616], ["O", "4a", 0.0949, 0.1678, 0.649], ["O", "4a", 0.1073, 0.1637, 0.1469], ["O", "4a", 0.1291, 0.3125, 0.5661], ["O", "4a", 0.1331, 0.469, 0.2258], ["O", "4a", 0.1352, 0.3314, 0.0902], ["O", "4a", 0.1518, 0.0089, 0.1276], ["O", "4a", 0.1569, 0.4037, 0.7632], ["O", "4a", 0.2173, 0.1438, 0.4636], ["O", "4a", 0.2164, 0.1903, 0.9672], ["O", "4a", 0.2253, 0.258, 0.3593], ["O", "4a", 0.2375, 0.0799, 0.8673], ["O", "4a", 0.2571, 0.41, 0.6109], ["O", "4a", 0.2802, 0.4769, 0.0212], ["O", "4a", 0.3283, 0.0642, 0.7041], ["O", "4a", 0.3313, 0.2677, 0.2154], ["O", "4a", 0.338, 0.3298, 0.8652], ["O", "4a", 0.3379, 0.3622, 0.3852], ["O", "4a", 0.35, 0.1893, 0.7696], ["O", "4a", 0.3646, 0.0179, 0.4255], ["O", "4a", 0.3682, 0.1419, 0.2689], ["O", "4a", 0.3888, 0.497, 0.8382], ["O", "4a", 0.4468, 0.2097, 0.1295], ["O", "4a", 0.4503, 0.1369, 0.6436], ["O", "4a", 0.4641, 0.4453, 0.6781]], "relaxed_in": "r²SCAN+U (U = 2.7 eV on Mo)", "starting_structure": "a measured one from the Crystallography Open Database"}, "values": {"band_gap_eV": 4.13, "gap_type": "direct", "valence_top_at": "Γ", "conduction_bottom_at": "Γ", "least_direct_gap_eV": 4.13, "sizes_of_the_largest_moments_within_atomic_spheres_μB": {"Mo": 1.77}}, "ground_state": {"method": "r²SCAN+U", "program": "dft", "energy_above_hull_meV_per_atom": 0, "band_gap_eV": 4.53, "magnetic_order": "ferrimagnetic", "kind_of_order_is_decided_in_this_method": false}, "notes_on_the_results": {"notes": ["Both edges belong to the spin of the negative moments.", "The valence bands are as high at the zone-boundary point k = (0.5, 0.5, 0), to within 0.01 eV.", "HSE06 can hold up moments and open a false gap in a compound of a 4d or 5d metal that is really a metal, as many ruthenates and molybdates are.", "The remaining notes are on the crystal's structure and ground state.", "The magnetic order is undecided, since the lowest states are too close to rank with confidence. Its opposed Mo moments are equal, as in an antiferromagnet, and it counts as ferrimagnetic only because no symmetry relates their sites."]}, "run_times": {"this_property": ["HSE06 single point with band energies (78 atoms, 6 k-points, bands at 7 k-points, spin-polarised): 5.7 min on 32 vCPUs (Intel Xeon).", "PBEsol+U single point (78 atoms, 4 k-points, spin-polarised): 21 s on 16 vCPUs (AMD EPYC).", "HSE06 single point (78 atoms, 6 k-points, spin-polarised): 14 min on 32 vCPUs (Intel Xeon).", "Together these used 10 vCPU-hours."]}}